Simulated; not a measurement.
{"formula": "YCoIr2Ga4", "space_group": "R-3m", "property": "Mössbauer parameters", "of": {"nucleus": "193Ir"}, "method": {"name": "r²SCAN", "program": "dft", "known_error": "These runs use the DFT code's usual PAW data, as the ground state did."}, "notes": ["The hyperfine field rests on the calculated magnetic order, leaves out its orbital and dipolar parts, which can be as large, and isn't given as a value. It has hardly been tested at this nucleus, and may be several times off.", "Spin–orbit coupling is left out, which can move the gradients at and beside Ir. In our tests it moved some heavy elements' by next to nothing, and Bi's in Bi₂Se₃ by over half.", "The gradients are those of the magnetic state, whose order, uneven filling of the orbitals or slight distortion can give a site a gradient or an asymmetry that the structure's symmetry forbids.", "The remaining notes are on the crystal's structure and ground state.", "r²SCAN puts the magnetic metals Cr, Fe and Co too low in energy beside many of their compounds, so one that has been made can seem unstable, most of all where that element is among its competing phases.", "r²SCAN can give a metal moments that are too large, or that the real one lacks, and can choose the wrong order."], "caution": "The crystal's structure or ground state is in some doubt; see the notes after the results.", "structure": {"cell": {"a": 4.178, "c": 25.382}, "sites": [["Y", "3a", 0, 0, 0], ["Co", "3b", 0, 0, 0.5], ["Ir", "6c", 0, 0, 0.2361], ["Ga", "6c", 0, 0, 0.134], ["Ga", "6c", 0, 0, 0.4016]], "relaxed_in": "r²SCAN", "starting_structure": "a calculated one from the Alexandria database"}, "values": {"sites": {"Ir": {"isomer_shift_mm_per_s": -0.03, "quadrupole_splitting_mm_per_s": -0.24, "Vzz_1e21_V_per_m2": -1.5, "asymmetry": 0.52, "Vzz_axis": "at 56° to its shortest bond (to Ga)", "contact_hyperfine_field_T": null}}}, "ground_state": {"method": "r²SCAN", "program": "dft", "energy_above_hull_meV_per_atom": 101, "magnetic_order": "antiferromagnetic"}, "notes_on_the_results": {"notes": ["The parameters are for atoms at rest. Velocities are for the γ ray of 73 keV. The splitting has the sign of eQVzz, for the ground level's tabulated quadrupole moment Q of +751 mb (Stone, IAEA, INDC(NDS)-0833, 2021).", "At Ir, a coarser mesh of k-points changes the quadrupole splitting by 0.04 mm/s.", "At Ir the calculation gives a contact hyperfine field of size 6.2 T.", "By Löwdin's projections in the DFT code, Ir's d orbitals hold 8.14 electrons, and dxy + dx²−y² − (dxz + dyz)/2 − dz² is −0.02, with z along the axis of Vzz. These counts move charge from anions to cations, so they compare only between sites with like neighbours, and to about 0.03 electron. A positive imbalance makes Vzz more positive, but uneven p orbitals, which aren't counted, often outweigh it.", "The isomer shift is against Ir metal, from the density at the nucleus by a straight line that is fitted to the measured shifts of 7 sites. So few sites make the known error itself unsure, and five of them are complex ions, which we calculated in salts of our own choice.", "The remaining notes are on the crystal's structure and ground state.", "A non-collinear magnetic order, of which none was calculated, is likely to be lower.", "In its magnetic order, a distortion shifts atoms by up to 0.02 Å, which is averaged out in the structure that is given."]}, "run_times": {"this_property": ["r²SCAN single point with electric field gradients (32 atoms, 180 k-points, spin-polarised): 1.8 min on 16 vCPUs (Intel Xeon).", "r²SCAN single point with electric field gradients on a coarser k-mesh as a check (32 atoms, 120 k-points, spin-polarised): 3.0 min on 16 vCPUs (Intel Xeon).", "r²SCAN single point (32 atoms, 200 k-points, spin-polarised): 3.3 min on 16 vCPUs (AMD EPYC).", "Together these used 2.1 vCPU-hours."]}}